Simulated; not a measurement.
{"formula": "CaMgGa3", "space_group": "Cmcm", "property": "Bader charges", "method": {"name": "r²SCAN, with Bader's analysis of the density", "program": "our DFT code", "known_error": "In our tests on over 100 crystals, our DFT code's and VASP's mean charges of an element differed by 0.01 e in the median, and by about 0.3 e at most, in perchlorates, where our DFT code's match a calculation with all the electrons."}, "notes": ["Sites are numbered by element in the order of the structure's list, and are given only where an element's atoms differ by 0.05 e or more.", "A Bader charge is not an oxidation state: in a salt it's usually smaller, and in an alloy it also counts how the atoms share the space.", "Our own script averages the atoms' charges, and gives any maximum of the density on a bond between two like atoms of a non-metal or metalloid to those atoms.", "Electrons between the atoms, as in an electride, count as an atom's unless the density has a maximum there."], "structure": {"cell": {"a": 4.254, "b": 24.243, "c": 4.195}, "sites": [["Ca", "4c", 0, 0.0773, 0.25], ["Mg", "4c", 0, 0.794, 0.25], ["Ga", "4c", 0, 0.3731, 0.25], ["Ga", "4c", 0, 0.4746, 0.25], ["Ga", "4c", 0, 0.682, 0.25]], "relaxed_in": "r²SCAN", "starting_structure": "a calculated one from the Alexandria database"}, "values": {"mean_charges_e": {"Ca": 1.39, "Mg": 1.49, "Ga": -0.96}, "charges_of_unlike_sites_e": {"Ga1": -0.97, "Ga2": -0.68, "Ga3": -1.23}, "mean_basin_volumes_Å3": {"Ca": 14.7, "Mg": 8.1, "Ga": 28.5}}, "ground_state": {"method": "r²SCAN", "program": "our DFT code", "energy_above_hull_meV_per_atom": 28, "magnetic_order": "none"}, "notes_on_the_results": {"notes": ["The remaining notes are on the crystal's structure and ground state.", "The crystal lies 28 meV per atom above another structure of this formula, one from OQMD in space group I-4m2."]}, "run_times": {"this_property": ["Our DFT code, r²SCAN single point with Bader charges (10 atoms, 384 k-points): 38 s on 4 vCPUs (AMD EPYC)."]}}